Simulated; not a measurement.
{"formula": "C2H6NiO6", "space_group": "P2_1/c", "property": "orbital make-up of the electronic states", "method": {"name": "r²SCAN+U+rVV10 (U = 2.4 eV on Ni), with Löwdin's projections of the states", "program": "our DFT code", "known_error": "In our tests on eleven compounds of Cr to Ni, VASP's U, which acts on other orbitals than our DFT code's, gave the d states 1 to 9 points more of the valence edge, in one made the lowest empty state another band's, and moved the d states' centre up by up to 0.4 eV and the anion's p down by up to 0.6 in the five where those were compared, while another choice of orbitals often changes a share by 10 to 60% of itself."}, "notes": ["Our DFT code projects the states on free atoms' orbitals, made orthogonal by Löwdin's method, and our own script averages over energy, so counts and shares are approximate.", "A shell's centre is the mean energy of the middle 80% of its filled states, over all its element's atoms, and its marks are the means around their 10% and 90% points. Its count includes its share of the bonds, so a formally empty shell has one too.", "What a shell has below the lowest energy that is counted, as in the 2s bands of N, O and F, is left out, so its count can be short.", "Energies are from the valence-band top, and states are counted down to −12 eV. A shell may have gaps between its marks, so its centre is a mean and needn't be a level. Weight in a distant band can pull a mark far out, and the centre too.", "The U lowers the filled states of the shell that it acts on and raises the empty ones, so these figures depend on its size.", "The shares of the highest filled and the lowest empty state are means over any states that are degenerate with them. Those within 0.3 eV can differ, since a flatter band nearby can outweigh that state.", "The rest of the states lies in shells that aren't named, such as most elements' outer s, or in no orbital, as between the atoms. Most metals' empty p shells aren't projected on, so their neighbours' counts and shares take in part of that weight.", "The remaining notes are on the crystal's structure and ground state.", "In our tests on oxides of divalent Mn or Ni, the gap in r²SCAN with a U was mostly too narrow, by up to 1.8 eV.", "r²SCAN+U+rVV10 can choose the wrong magnetic order, or give one to a crystal that really has none."], "caution": "The crystal's structure or ground state is in some doubt; see the notes after the results.", "structure": {"cell": {"a": 8.487, "b": 6.891, "c": 9.249, "beta": 98.14}, "sites": [["Ni", "2a", 0, 0, 0], ["Ni", "2d", 0.5, 0, 0.5], ["H", "4e", 0.032, 0.1596, 0.2698], ["H", "4e", 0.1732, 0.0361, 0.6189], ["H", "4e", 0.2023, 0.1054, 0.2325], ["H", "4e", 0.2607, 0.6108, 0.4444], ["H", "4e", 0.286, 0.1112, 0.982], ["H", "4e", 0.4076, 0.7284, 0.7368], ["C", "4e", 0.174, 0.6082, 0.0683], ["C", "4e", 0.4755, 0.2124, 0.2192], ["O", "4e", 0.063, 0.7227, 0.0868], ["O", "4e", 0.0928, 0.1333, 0.1888], ["O", "4e", 0.2159, 0.0196, 0.922], ["O", "4e", 0.2863, 0.6495, -0.003], ["O", "4e", 0.4075, 0.0996, 0.2972], ["O", "4e", 0.4154, 0.2376, 0.5922]], "relaxed_in": "r²SCAN+U+rVV10 (U = 2.4 eV on Ni)", "starting_structure": "a calculated one from the Materials Project"}, "values": {"filled_shells": {"Ni 3d": {"electrons_per_atom": 8.2, "centre_eV": -1.94, "lower_mark_eV": -4.7, "upper_mark_eV": -0.4}, "H 1s": {"electrons_per_atom": 0.5, "centre_eV": -6.36, "lower_mark_eV": -9.4, "upper_mark_eV": -1.2}, "C 2p": {"electrons_per_atom": 2.0, "centre_eV": -6.1, "lower_mark_eV": -9.0, "upper_mark_eV": -3.6}, "O 2p": {"electrons_per_atom": 4.9, "centre_eV": -3.65, "lower_mark_eV": -7.6, "upper_mark_eV": -0.8}}, "shares_within_0.3_eV_of_the_valence_band_top_percent": {"O 2p": 67, "Ni 3d": 26, "H 1s": 4, "C 2p": 1, "the rest": 3}, "shares_within_0.3_eV_of_the_conduction_band_bottom_percent": {"Ni 3d": 62, "C 2p": 16, "O 2p": 16, "H 1s": 1, "the rest": 5}, "shares_of_the_highest_filled_state_percent": {"O 2p": 70, "Ni 3d": 24, "H 1s": 3, "the rest": 3}, "shares_of_the_lowest_empty_state_percent": {"Ni 3d": 47, "C 2p": 26, "O 2p": 20, "H 1s": 1, "the rest": 7}}, "ground_state": {"method": "r²SCAN+U+rVV10", "program": "our DFT code", "energy_above_hull_meV_per_atom": 80, "magnetic_order": "antiferromagnetic"}, "notes_on_the_results": {"notes": ["The remaining notes are on the crystal's structure and ground state.", "In rougher runs, whose k-points may differ, another magnetic order lies only 1.8 meV per Ni above the one that is given, and has a gap in r²SCAN+U+rVV10 that is about 0.3 eV narrower."]}, "run_times": {"this_property": ["Our DFT code, r²SCAN+U+rVV10 single point with density of states (60 atoms, 36 k-points, 336-point k-mesh for the density of states, spin-polarised): 5.0 min on 16 vCPUs (AMD EPYC)."]}}